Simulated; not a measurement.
{"formula": "Lu2Ti4O11", "space_group": "C2/c", "property": "point defect", "of": {"defect": "Zr on Lu's site"}, "method": {"name": "HSE06 supercell at one k-point, with the atoms held where r²SCAN left them after a search in PBEsol, and corrected for its size", "program": "VASP 6.6.1, with our DFT code for the band gap and the permittivities, and pydefect 0.10.1 for the correction"}, "notes": ["Charges from +1 to −1 were calculated, in a supercell of 102 atoms whose images lie 10.0 Å apart. There, at one mean-value k-point, away from Γ, VASP relaxed ten defect structures with PBEsol, and then, with r²SCAN, the best at each charge that the defect held. A relaxation stops, often at its first step in the second functional, once it is predicted to gain under 4 meV more in the first or 8 meV in the second, and that gain is counted. One that runs out of steps may have up to 50 meV left. The size correction (after Kumagai and Oba) uses a static permittivity of 18 to 47 by axis.", "Only the nearest neighbours are listed, so longer bonds may be left out.", "In such a compound of Ti, HSE06's gap may be too wide as well as too narrow, and the levels' depths err with it.", "The remaining notes are on the crystal's structure and ground state.", "In a wide-gap oxide of Ti, V, Nb, Ta, Mo or W, the gap in r²SCAN is typically 0 to 15% below the measured edge of absorption, by our tests."], "caution": "Some of these results are doubtful; see the notes after them.", "values": {"host_band_gap_eV": 4.81, "stable_charges": [1, 0], "further_charges_may_be_stable": true, "transition_levels": [{"charges": "+1/0", "above_valence_band_eV": 4.15, "below_conduction_band_eV": 0.66}]}, "structure": {"cell": {"a": 13.235, "b": 4.991, "c": 12.79, "beta": 111.08}, "sites": [["Lu", "8f", 0.1883, -0.0021, 0.1156], ["Ti", "8f", 0.0319, 0.4815, 0.4031], ["Ti", "8f", 0.1118, 0.0161, 0.8236], ["O", "4e", 0, 0.6819, 0.25], ["O", "8f", 0.0427, 0.1607, 0.1681], ["O", "8f", 0.0763, 0.3504, 0.5551], ["O", "8f", 0.1275, 0.2024, 0.9545], ["O", "8f", 0.1641, 0.3103, 0.39], ["O", "8f", 0.2202, 0.1539, 0.7885]], "relaxed_in": "r²SCAN", "starting_structure": "a guess, made by putting other elements into another crystal's structure, and relaxing or resizing it with learned potentials"}, "ground_state": {"method": "r²SCAN", "program": "our DFT code", "energy_above_hull_meV_per_atom": 5, "magnetic_order": "none"}, "notes_on_the_results": {"notes": ["VASP then ran HSE06 on three of the defect's structures and on the perfect cell, with the atoms held. Those are the states that were stable in r²SCAN or might become so, with any other spin that lay lowest in PBEsol but that neither of the two could hold, and the hybrid hasn't tested any other charge. The valence-band top is the perfect cell's highest level, moved by r²SCAN's step from its k-point to the true top, and the gap of 4.8 eV is HSE06's by our DFT code.", "As the Fermi level rises through the gap, the defect's charge goes from +1 to 0. (+1/0) lies 4.15 eV above the valence-band top and 0.66 eV below the conduction-band bottom. No negative state was found to be stable in the gap.", "Counting from the valence-band top, the study from r²SCAN's energies, in the same gap, has (+1/0) at 4.15 eV.", "At a charge of +1, it has 6 O at 2.08 to 2.28 Å, where Lu had 6 O at 2.18 to 2.40 Å. At a charge of 0, with one unpaired electron and 84% of the atoms' spin on one Ti, it has 6 O at 2.08 to 2.19 Å, where Lu had 6 O at 2.18 to 2.40 Å.", "Where Zr has a partly filled d or f shell, its levels are less sure, since its structures and spins come from semilocal functionals, and a hybrid too can misplace such a shell. At a charge of −1 the extra electrons spread widely from each of the search's usual starting structures that settled in PBEsol, whose conduction band lies too low. So four distorted starting structures were relaxed again at a k-point where that band lies 0.08 eV higher. None gave a settled structure with those electrons localised in the gap. A DX centre isn't ruled out."], "on_the_method": {"known_error": "Twenty donors' levels were 0.13 eV from measured ones on average, but the eight deeper than 0.1 eV were 0.3 off and the worst 1.2."}}, "run_times": {"this_property": ["Our DFT code, r²SCAN single point (34 atoms, 30 k-points): 36 s on 4 vCPUs (Intel Xeon).", "Our DFT code, HSE06 single point with band energies (34 atoms, 25 k-points, bands at 5 k-points): 3.6 min on 16 vCPUs (AMD EPYC).", "Our DFT code, r²SCAN single point with band energies (34 atoms, 54 k-points, bands at 4 k-points): 7 s on 16 vCPUs (AMD EPYC).", "Our DFT code, r²SCAN DFPT Γ-point phonons, permittivity and Born charges with their ground state (34 atoms, 30 k-points, further k-points of its own for the field's response): 2.1 min on 16 vCPUs (AMD EPYC).", "pydefect, finite-size charge corrections, 19 runs: 2 to 4 s each on 4 vCPUs, summing to 49 s.", "Its runs, timed or not, include those on the perfect crystal, and the semilocal search for the defect's structures."]}}